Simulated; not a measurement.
{"formula": "YRh3C", "space_group": "Pm-3m", "property": "phonon-limited electrical resistivity", "method": {"name": "Harmonic phonons and their coupling to the electrons by linear response in r²SCAN, without spin–orbit coupling, and then the Boltzmann equation, whose result our own script scales to the converged plasma energy", "program": "dft", "known_error": "In our tests it gave 0.35 to 1.6 times the measured resistivities of 37 compounds, and typically 0.85 times."}, "notes": ["The mesh of phonons stands for a supercell 12 Å wide. The electrons' smearing of 0.4 eV, with which the phonons were calculated, can hide a weak charge-density wave. For the sums over the Fermi surface, the phonons and their coupling were interpolated onto a much denser mesh.", "The wire is a square one along an edge of the cubic cell, whose walls scatter every electron diffusely. Wires in other directions may differ: in our two tests on cubic metals, they gave up to 7% more in NiAl, and about twice as much in ReO₃.", "In our tests on 20 superconductors, λ in r²SCAN was typically 1.5 times the value inferred from experiment."], "caution": "Some of these results are doubtful; see the notes after them.", "structure": {"cell": {"a": 4.151}, "sites": [["Y", "1a", 0, 0, 0], ["Rh", "3c", 0, 0.5, 0.5], ["C", "1b", 0.5, 0.5, 0.5]], "relaxed_in": "r²SCAN", "starting_structure": "a calculated one from the Materials Project"}, "values": {"resistivity_300K_microohm_cm": 26, "resistivity_rise_300K_percent_per_K": 0.38, "resistivity_77K_microohm_cm": 4.1, "resistivity_of_8nm_wire_along_best_of_three_axes_300K_microohm_cm": 180, "current_weighted_mean_free_path_300K_nm": 46, "drude_lifetime_300K_fs": 50, "electronic_thermal_conductivity_by_wiedemann_franz_300K_W_per_m_K": 29, "plasma_energy_eV": 2.0, "root_mean_square_fermi_speed_1e6_m_per_s": 0.47, "states_of_both_spins_at_fermi_level_per_eV_per_atom": 0.09, "electron_phonon_coupling_lambda": 0.12, "transport_electron_phonon_coupling": 0.1, "phonon_energy_below_which_half_of_the_transport_coupling_lies_meV": 15, "phonon_energy_below_which_half_of_the_resistivity_at_77K_lies_meV": 15}, "ground_state": {"method": "r²SCAN", "program": "dft", "energy_above_hull_meV_per_atom": 8, "magnetic_order": "none"}, "notes_on_the_results": {"notes": ["In μΩ cm, the resistivity is 1207 times the transport coupling, λ_tr, over the square of the plasma energy in eV, times 0.92 for how fully 300 K excites the phonons, and times 0.91 for the rest: the current favours the states that scatter least, and the bands change within kT of the Fermi level. The rise with temperature and the value at 77 K are by Ziman's formula, which at 77 K lay 10 to 80% above the full Boltzmann equation in our tests.", "The mean free path isn't scaled to the converged plasma energy, and its convergence with the mesh for the Fermi surface wasn't checked. With an eighth of the points on the mesh for the Fermi surface, the resistivity comes out 3% higher, and the wire's differs by 1%. The full mesh's density of states is within 3% of the converged one. The phonons' own mesh wasn't refined. The phonons were calculated directly at none of the wavevectors that would double the primitive cell, so an instability there could be missed."]}, "run_times": {"this_property": ["r²SCAN single point, 2 runs (5 atoms): 5 s (128 k-points) and 7 s (1,372 k-points) on 4 vCPUs (AMD EPYC).", "r²SCAN relaxation (5 atoms, 9×9×9 k-mesh, 4 steps): 7 s on 4 vCPUs (AMD EPYC).", "r²SCAN DFPT electron–phonon coupling with its ground state, Boltzmann resistivity and Eliashberg equations (5 atoms, 9×9×9 k-mesh, 3×3×3 q-mesh, 24×24×24 fine k- and q-mesh): 8.2 min on 16 vCPUs (AMD EPYC).", "Together these used 2.2 vCPU-hours."]}}